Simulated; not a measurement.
{"formula": "DyFeC2", "space_group": "Amm2", "property": "dilute substitutional solute", "of": {"solute": "Mn"}, "method": {"name": "r²SCAN supercell, relaxed in a fixed cell and corrected for its strain", "program": "our DFT code", "known_error": "In pure non-magnetic metals, plain r²SCAN missed 22 measured heats of solution by 0.13 eV on average and up to 0.5, 32 changes of volume by 0.6 Å³ and up to 3.8, with transition metals' the worst, and 18 bindings with a vacancy by 0.07 eV and up to 0.2, and all three heats at saturation were 0.3 to 0.7 eV too high; no compound was checked; no magnet was checked in this functional."}, "notes": ["One atom of Mn took the place of one of Fe or Dy or C in an antiferromagnetic supercell of 72 atoms that repeats every 9.9 Å, and the atoms were relaxed in the fixed cell. Each of three unlike sites was calculated.", "The remaining notes are on the crystal's structure and ground state.", "Dy is calculated as trivalent, with its 4f electrons held in the core, so their moment and levels are left out. Its PAW file is pslibrary's, regenerated with an added f projector that was set by agreement with VASP.", "r²SCAN puts the magnetic metals Cr, Fe and Co too low in energy beside many of their compounds, so one that has been made can seem unstable, most of all where that element is among its competing phases.", "r²SCAN can give a metal moments that are too large, or that the real one lacks, and can choose the wrong order."], "caution": "Some of these results are doubtful; see the notes after them.", "structure": {"cell": {"a": 3.71, "b": 4.517, "c": 5.89}, "sites": [["Dy", "2a", 0, 0, 0], ["Fe", "2b", 0.5, 0, 0.406], ["C", "4e", 0.5, 0.1562, 0.7165]], "relaxed_in": "r²SCAN", "starting_structure": "a calculated one from the Materials Project"}, "values": {"heat_of_solution_from_its_element_eV": null, "heat_of_solution_at_saturation_eV": null, "change_of_volume_Å3_per_solute_atom": null}, "ground_state": {"method": "r²SCAN", "program": "our DFT code", "energy_above_hull_meV_per_atom": 20, "magnetic_order_without_4f_moments": "antiferromagnetic"}, "notes_on_the_results": {"notes": ["With the Mn on C, which might be the cheapest site, the cell gave no energy. The calculation didn't finish. So the numbers below are only as calculated, and none counts as a value.", "Its heat of solution on Fe is −0.17 eV, counted from antiferromagnetic δ-Mn (space group Im-3m, lower in r²SCAN than its usual form), so dissolving it gives off heat. That is for the growth of the host that favours the solute most, with a chemical potential, counted from the element at 0 K, of 0.00 eV for Fe, in equilibrium with elemental Fe. The heat would be 2.22 eV on Dy and 4.14 eV on C, in the growth that favours each. At saturation the heat on Fe is 0.06 eV, with chemical potentials, counted from the elements at 0 K, of −0.23 eV for Mn and 0.00 eV for Fe, in equilibrium with elemental Fe, solid Dy₂FeC₄ from the Materials Project and solid DyMnC₂ (structure by analogy). That heat depends on how stable solid DyMnC₂ really is, for which only a predicted structure was used. The higher the heat at saturation, the less dissolves.", "With the Mn on Fe, relaxing moves the nearest atoms: 4 C by 0.03 Å outwards on average. The Mn ends 0.02 Å off the site, and as nearest neighbours has 4 C at 1.93 to 1.99 Å. By the cell's stress and the host's bulk modulus, each atom of Mn would swell the crystal by 1.6 Å³, or 13% of a mean atom's volume. The Mn has a moment of 2.31 μB. A real solute's may fluctuate or be screened, which this calculation can't show, and its size and heat depend on it. The cell has a net moment of 4.36 μB, along the solute's.", "On Dy the Mn would change the volume by −3.9 Å³, has a moment of 4.16 μB, and has 8 C at 2.48 to 2.85 Å and 6 Fe at 2.87 to 3.06 Å. On C it would change the volume by +11.2 Å³, has a moment of 0.35 μB, and has 1 C at 1.70 Å and 1 Fe at 1.98 Å.", "No site between the atoms was calculated. Each cell that gave an energy was relaxed again after the Mn had been pushed 0.3 Å off its place, so that no symmetry could hold it. That gained no more than 0.02 eV. A lower form may still have been missed. Zero-point motion and the entropy of vibrations are left out. The 4f electrons of Dy are held in the core, so their moments are left out, and their number can't change.", "Only the neutral solute was calculated. The host's bands only touch or overlap slightly, so the real crystal may have a gap, and a charged solute may then cost less.", "The remaining notes are on the crystal's structure and ground state.", "In its magnetic order, a distortion strains the crystal by up to 1.0% and shifts atoms by up to 0.02 Å, which is averaged out in the structure that is given."]}, "run_times": {"this_property": ["Choice of a supercell: 2 s on 16 vCPUs (Intel Xeon).", "Our DFT code, r²SCAN single point, 9 runs (spin-polarised): from 64 s (8 atoms, 1,620 k-points) to 6.6 min (72 atoms, 3×3×3 k-mesh) on 16 vCPUs, summing to 27 min.", "Our DFT code, r²SCAN single point, 3 runs (72 atoms, 180 k-points, spin-polarised): 10 to 13 min each on 32 vCPUs (Intel Xeon), summing to 34 min.", "Our DFT code, r²SCAN relaxation in a fixed cell, 10 runs (72 atoms, 3×3×3 k-mesh, spin-polarised): from 94 s (5 steps) to 10 min (8 steps) on 16 vCPUs, summing to 65 min.", "Our DFT code, r²SCAN relaxation in a fixed cell, with its SCF unconverged (72 atoms, 3×3×3 k-mesh, spin-polarised, 4 steps): 95 min on 16 vCPUs (Intel Xeon).", "Our DFT code, r²SCAN relaxation in a fixed cell, unfinished (72 atoms, 3×3×3 k-mesh, spin-polarised): 5.0 h on 32 vCPUs (Intel Xeon).", "Together these used 228 vCPU-hours.", "Its runs, timed or not, include those on the perfect crystal, but not any shared ones behind its elements' energies and its competing phases."]}}